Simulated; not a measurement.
{"formula": "Ba2FeScO6", "space_group": "Fm-3m", "property": "band gap and magnetic moments under pressure", "method": {"name": "r²SCAN+U (U = 2.5 eV on Fe), from cells of slightly less and more volume with the shape and atoms relaxed, at 0 K", "program": "dft", "known_error": "In our tests of r²SCAN on nine mostly stiff crystals without moments, the gap's dE/d ln V was on average 1.0 eV from the measured one and its dE/dP 7 meV per GPa, though a soft crystal's error per GPa can be many times that, and those tests say nothing of a magnet's slopes."}, "notes": ["The remaining notes are on the crystal's structure and ground state.", "In our tests on oxides, the gap in r²SCAN with a U missed measured ones by 0.5 eV on average, and was about as often too wide as too narrow.", "r²SCAN+U can choose the wrong magnetic order, or give one to a crystal that really has none."], "caution": "The crystal's structure or ground state is in some doubt; see the notes after the results.", "values": {"gap_slope_with_pressure_meV_per_GPa": 40.3, "gap_slope_with_log_volume_eV": -6.05, "least_direct_gap_slope_with_log_volume_eV": -5.49, "log_moment_slope_with_log_volume": 0.89, "hydrostatic_bulk_modulus_GPa": 150}, "structure": {"cell": {"a": 8.01}, "sites": [["Ba", "8c", 0.25, 0.25, 0.25], ["Fe", "4a", 0, 0, 0], ["Sc", "4b", 0.5, 0.5, 0.5], ["O", "24e", 0.2361, 0, 0]], "relaxed_in": "r²SCAN+U (U = 2.5 eV on Fe)", "starting_structure": "a calculated one from the Alexandria database"}, "ground_state": {"method": "r²SCAN+U", "program": "dft", "energy_above_hull_meV_per_atom": 10, "band_gap_eV": 1.1, "magnetic_order": "antiferromagnetic"}, "notes_on_the_results": {"notes": ["With 2% less and more volume (steps of 0.02 in ln V), and the shape and atoms relaxed, in the same magnetic order, the pressure changes by +3.15 and −2.86 GPa, which is a bulk modulus of 150 GPa.", "The r²SCAN+U gap changes by +120 meV when squeezed and by −123 meV when stretched, so dE/d ln V is −6.05 eV and dE/dP is 40.3 meV per GPa.", "The least direct gap changes by +111 meV when squeezed and by −109 meV when stretched, so its dE/d ln V is −5.49 eV and its dE/dP is 36.6 meV per GPa.", "The integral of the spin density's size, which is 0.37 μB per atom, changes by −1.71% when squeezed and by +1.86% when stretched, so d ln m/d ln V is 0.89.", "The remaining notes are on the crystal's structure and ground state.", "In rougher runs, whose k-points may differ, another magnetic order has nearly the lowest one's energy, and a gap in r²SCAN+U that is about 0.5 eV narrower."]}, "run_times": {"this_property": ["r²SCAN+U relaxation in a fixed cell, 5 runs (20 atoms, 196 k-points, spin-polarised): from 16 s (1 step) to 34 s (4 steps) on 16 vCPUs (AMD EPYC), summing to 2.1 min.", "r²SCAN+U single point with band energies, 3 runs (20 atoms, 196 k-points, spin-polarised): from 16 s (bands at 26 k-points) to 18 s (bands at 27 k-points) on 16 vCPUs (AMD EPYC), summing to 52 s.", "Together these used 48 vCPU-minutes."]}}